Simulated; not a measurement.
{"formula": "LaTeF", "space_group": "P6_3/mmc", "property": "lattice thermal conductivity", "of": {"temperature_K": 300}, "method": {"name": "the phonons' Boltzmann equation with three-phonon, four-phonon and isotope scattering, and wave-like tunnelling between branches, on forces from r²SCAN", "program": "The DFT code, phono3py 4.13 and FourPhonon 1.3, with our own scripts for the force constants", "known_error": "In our test of r²SCAN near 300 K on 44 crystals that are bonded in three dimensions, it lay typically 13% above single crystals' measured values and 50% above polycrystals', and one in ten was off by a factor of 2."}, "notes": ["The crystal is taken as perfectly ordered, and any mixing of its elements on one kind of site, as in a solid solution, would usually lower the conductivity, and greatly if their masses differ widely.", "The conductivity is a mean over directions, for the perfect lattice as it is at 0 K, whether or not that survives to this temperature.", "The force constants were fitted to the forces in 92 randomly displaced supercells, with Born charges found by perturbation theory with r²SCAN.", "The strongest bonds set the cubic forces' share, which says little of a loosely held atom.", "The carriers' medians are weighted by the heat that each mode carries, and that of the free path needn't be the product of the other two. These medians follow whichever modes still carry the heat, so more scattering can raise them.", "Branches are counted from the lowest at each wavevector.", "The phonons' mesh has 2,023 wavevectors, and a listed mode's share of the heat is that of all its equivalent wavevectors together. The modes nearest Γ also stand for the longer waves that the mesh misses, so their shares, and those of the lowest frequencies, depend on the mesh.", "Tunnelling between branches is in the conductivity, and is left out of the shares of the heat and of the medians.", "The grains' walls are taken to scatter every phonon. The values by axis within one grain include tunnelling.", "Wavevectors q are in the reciprocal axes of the conventional cell.", "The values leave out spin–orbit coupling.", "The remaining notes are on the crystal's structure and ground state.", "The gap in r²SCAN is typically 20 to 30% too narrow, by our tests.", "With spin–orbit coupling a gap in r²SCAN is usually too narrow, so it needn't be nearer the real one than the gap without."], "structure": {"cell": {"a": 4.312, "c": 9.073}, "sites": [["La", "2c", "1/3", "2/3", 0.25], ["Te", "2a", 0, 0, 0], ["F", "2d", "1/3", "2/3", 0.75]], "relaxed_in": "r²SCAN", "starting_structure": "a calculated one, made by putting other elements into a structure from the Materials Project or the Crystallography Open Database and relaxing it with the learned potential PET-OMat"}, "values": {"conductivity_W_per_m_K": 4.6, "conductivity_by_axis_W_per_m_K": {"a": 4.3, "b": 4.3, "c": 5.3}, "isotopically_pure_conductivity_W_per_m_K": 4.7, "conductivity_in_100_nm_grains_W_per_m_K": 3.5, "conductivity_by_axis_within_one_100_nm_grain_W_per_m_K": {"a": 3.3, "b": 3.3, "c": 4.0}, "frequency_below_which_heat_is_carried_in_100_nm_grains_cm-1": {"50%": 71, "90%": 124}, "percent_of_heat_by_the_lowest_three_branches_in_100_nm_grains": 52, "lattice_thermal_diffusivity_mm2_per_s": 2.9, "isochoric_heat_capacity_MJ_per_m3_K": 1.62, "heat_carriers": {"median_free_path_nm": 20, "median_speed_km_per_s": 2.0, "median_lifetime_ps": 11, "percent_of_heat_capacity_that_carries_half_the_heat": 3.9}, "frequency_below_which_heat_is_carried_cm-1": {"50%": 66, "90%": 115}, "percent_of_heat_by_frequency_cm-1": {"0 to 20": 6, "20 to 40": 14, "40 to 60": 20, "60 to 80": 28, "80 to 100": 15, "100 to 120": 8, "120 to 140": 3, "140 to 160": 2, "over 160": 4}, "percent_of_heat_by_branch": {"1": 15, "2": 18, "3": 25, "4": 8, "5": 11, "6": 5, "7 to 18": 18}, "modes_that_carry_the_most_heat": [{"branch": 3, "at": "q = (1/17, 0, 0)", "equivalent_wavevectors": 6, "frequency_cm-1": 24, "speed_km_per_s": 4.4, "lifetime_ps": 50, "percent_of_heat": 3.2}, {"branch": 2, "at": "q = (1/17, 0, 1/7)", "equivalent_wavevectors": 12, "frequency_cm-1": 18, "speed_km_per_s": 2.4, "lifetime_ps": 77, "percent_of_heat": 2.6}, {"branch": 3, "at": "q = (1/17, 0, 1/7)", "equivalent_wavevectors": 12, "frequency_cm-1": 32, "speed_km_per_s": 4.2, "lifetime_ps": 21, "percent_of_heat": 2.1}, {"branch": 3, "at": "q = (0, 0, 1/7)", "equivalent_wavevectors": 2, "frequency_cm-1": 22, "speed_km_per_s": 4.1, "lifetime_ps": 96, "percent_of_heat": 1.9}, {"branch": 1, "at": "q = (1/17, 0, 0)", "equivalent_wavevectors": 6, "frequency_cm-1": 12, "speed_km_per_s": 2.3, "lifetime_ps": 100, "percent_of_heat": 1.7}, {"branch": 3, "at": "q = (2/17, 1/17, 1/7)", "equivalent_wavevectors": 24, "frequency_cm-1": 63, "speed_km_per_s": 3.6, "lifetime_ps": 15, "percent_of_heat": 1.6}, {"branch": 5, "at": "q = (1/17, 0, 3/7)", "equivalent_wavevectors": 12, "frequency_cm-1": 66, "speed_km_per_s": 3.7, "lifetime_ps": 19, "percent_of_heat": 1.1}, {"branch": 5, "at": "q = (2/17, 1/17, 2/7)", "equivalent_wavevectors": 24, "frequency_cm-1": 71, "speed_km_per_s": 3.2, "lifetime_ps": 12, "percent_of_heat": 1.1}], "heat_capacity_weighted_anharmonic_linewidth_percent_of_frequency": 1.6, "cubic_forces_at_classical_thermal_displacements_percent_of_harmonic": 16, "four_phonon_percent_of_heat_carrying_phonons_scattering": 14, "tunnelling_percent_of_conductivity": 2}, "ground_state": {"method": "r²SCAN", "program": "dft", "energy_above_hull_meV_per_atom": 9, "magnetic_order": "none"}, "notes_on_the_results": {"notes": ["The conductivity would be 19% higher without four-phonon scattering, and 1% lower in the relaxation-time approximation.", "Our own correction for the longest sound waves, which phono3py's mesh samples poorly, gives 6% of the conductivity.", "By the fitted force constants, the lowest optical mode at Γ is 75 cm⁻¹, moving the atoms mostly perpendicular to c, with 95% of its kinetic energy on La; and the lowest mode of the waves that double the cell, at A, is 45 cm⁻¹, moving the atoms mostly perpendicular to c, with 53% of its kinetic energy on La and 42% on Te. A mode can be low because its atoms are heavy, so these shares needn't show which atom is held most loosely.", "A separate calculation of its harmonic spectrum, by frozen waves, found no imaginary mode at its own wavevectors.", "The remaining notes are on the crystal's structure and ground state.", "The crystal lies 9 meV per atom above another structure of this formula, one from OQMD in space group P-6m2."]}, "run_times": {"this_property": ["Drawing of randomly displaced supercells: 1 s on 4 vCPUs (AMD EPYC).", "r²SCAN single point, 92 runs: from 12 s (18 atoms, 16 k-points) to 44 s (30 atoms, 12 k-points) on 4 vCPUs (AMD EPYC), summing to 35 min.", "r²SCAN single point, 4 runs (30 atoms): from 10 s (16 k-points) to 21 s (36 k-points) on 16 vCPUs (AMD EPYC), summing to 63 s.", "r²SCAN DFPT permittivity and Born charges with their ground state (6 atoms, 196 k-points, further k-points of its own for the field's response): 31 s on 4 vCPUs (AMD EPYC).", "phono3py and FourPhonon, phonon Boltzmann transport with three-phonon scattering and randomly sampled four-phonon processes, after a fit of force constants to given forces (6 atoms, 2,023 three-phonon q-points): 2.2 min on 16 vCPUs (Intel Xeon).", "Together these used 3.3 vCPU-hours."]}}